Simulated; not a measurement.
{"material": "ZrO2 with Ga on 6.25% of the cation sites and compensating vacancies on 1.56% of the O sites, as a (001) film at -1% biaxial strain", "wanted": "its permittivity, stiffness and piezoelectric constants", "series": ["Fluorite oxides with 2 Ga on cation sites and 1 anion vacancy, in a cell of 32 formula units, as a (001) film at -1% strain: the host changes", "ZrO2 with 2 X on cation sites and 1 anion vacancy, in a cell of 32 formula units, as a (001) film at -1% strain: the element X changes", "ZrO2 with 2 Ga on cation sites and 1 anion vacancy, in a cell of 32 formula units, as a (001) film: the strain changes"], "method": "Plane-wave PAW DFT in our DFT code, at 0 K, in a neutral periodic cell of 32 formula units, Zr30Ga2O63, with a smooth cutoff centred at 570 eV (510 in HSE06). Structures were searched with the learned potential PET-MAD, and relaxed on the forces of r²SCAN+rVV10. The cations are in one fixed quasi-random arrangement. Vacancies and guest anions are on the lowest sites that a search of each stress-free phase found. The search for the tetragonal phase leans against forms in which Hf and Zr lose their eighth bond, so such a form can lie lower. The film is a bulk cell with no surfaces, whose plane is held at this strain from the same composition's stress-free polar phase (positive is tensile). It can stretch and shear out of that plane. The other phases are clamped to that plane, each in the lowest of the orientations that fit it best. One that wasn't found may last in an orientation that fits less well. Values in r²SCAN, PBEsol and LDA are each relaxed again in that functional, on its own lattice. Gaps are between the last filled and the first empty level on four k-points that include Γ, after a search for lower electronic states, and HSE06's are on the r²SCAN+rVV10 structures. Optical permittivities and Born charges are by perturbation theory, on k-points that our DFT code refines. The ions' harmonic response, the stiffness and the Berry phases are by finite differences on the k-point (¼, ¼, ¼).", "definitions": "Permittivities are relative and at fixed strain, stiffnesses are at fixed field, and piezoelectric constants are the proper ones. All are those of one domain, with no part from moving walls, hopping defects or a change of phase. Axes 1, 2 and 3 are x, y and z, which lie along or near each cell's a, b and c. In the polar phase a is the long axis, and c points along the polarisation as counted from the fluorite structure. The tetragonal phase has a cell like the fluorite's, and its fourfold axis is that of its largest shift, which is usually a. d33f is along the normal of the film, with the plane across it clamped. A mean is a third of the trace. Stiffnesses are the slopes of the stress in the strained state, and C13 is that of σ3. The effective polar frequency is that at which one vibration with all the Born charges' strength would give the ions' part of the permittivity. The shifts are means along axis 3, for a field or a strain along it, and linearity is tested only there. Coordinations are Hoppe's effective ones.", "known_errors": ["Mean errors of r²SCAN+rVV10 against measurements at room temperature, with marks that were set beforehand: monoclinic and polar fluorites' static permittivity, 17% on 4 values (mark 25%); bulk yttria-stabilised zirconia's static permittivity, 21% on 4 values (mark 20%) and 44% on 1 change with doping, which misses; doped tetragonal and cubic films' static permittivity, 41% on 6 values (mark 25%), which misses; yttria-stabilised zirconia's optical permittivity, 9% on 1 value (mark 10%).", "For HfO2 and its alloys alone, the sizes were off by these amounts: static permittivity −31 to +145% (8 values).", "For ZrO2 and its alloys alone, the sizes were off by these amounts: static permittivity −11 to +27% (6 values); optical permittivity +9% (1 value).", "Laboratories differ by up to about half on these permittivities. Stiffnesses, piezoelectric constants, strained films and uncompensated vacancies weren't checked against measurements.", "Against denser k-meshes, in one or two doped cells, the semilocal permittivities, stiffnesses and e33 moved by 0.2% at most, and the shears' e by under 2%, but the one k-point splits tetragonal HfO2's two equal principal values by up to 6%.", "In 16 polar cells VASP, along our DFT code's patterns of shifts, differed on average by 2.9% in the ions' part of ε33, 3.7% in e33 and 0.6% in C33.", "In 3 doped hafnias, the standard deviation between two or three quasi-random arrangements was 0 to 2% in the monoclinic phase's mean static permittivity, 1 to 5% in the polar one's, 18 to 39% in the tetragonal one's and 7 to 43% in e33.", "In 5 doped zirconias, the standard deviation between two or three quasi-random arrangements was 0 to 1% in the monoclinic phase's mean static permittivity, 1 to 10% in the polar one's, 2 to 7% in the tetragonal one's and 3 to 32% in e33."], "phases": {"polar orthorhombic (Pca2₁)": {"mean_static_permittivity": {"r²SCAN+rVV10": 27.3, "r²SCAN": 28.0, "PBEsol": 28.7, "LDA": 27.5}, "static_permittivity_normal_to_the_film": {"r²SCAN+rVV10": 34.9, "r²SCAN": 35.7, "PBEsol": 36.2, "LDA": 35.2}, "static_permittivity_11_22_33": {"r²SCAN+rVV10": [20.8, 26.1, 34.9], "r²SCAN": [21.2, 27.1, 35.7], "PBEsol": [22.1, 27.8, 36.2], "LDA": [20.8, 26.5, 35.2]}, "mean_optical_permittivity": {"r²SCAN+rVV10": 4.99, "r²SCAN": 4.97, "PBEsol": 5.45, "LDA": 5.43}, "e33_C_per_m2": {"r²SCAN+rVV10": -0.9, "r²SCAN": -0.73, "PBEsol": -0.76, "LDA": -1.0}, "e31_C_per_m2": {"r²SCAN+rVV10": -0.62, "r²SCAN": -0.91, "PBEsol": -0.29, "LDA": 0.12}, "e32_C_per_m2": {"r²SCAN+rVV10": -1.94, "r²SCAN": -1.93, "PBEsol": -1.8, "LDA": -1.7}, "e15_C_per_m2": {"r²SCAN+rVV10": -0.05, "r²SCAN": -0.11, "PBEsol": -0.04, "LDA": 0.06}, "e24_C_per_m2": {"r²SCAN+rVV10": 1.03, "r²SCAN": 1.04, "PBEsol": 1.09, "LDA": 1.15}, "d33f_pm_per_V": {"r²SCAN+rVV10": -2.31, "r²SCAN": -1.91, "PBEsol": -2.03, "LDA": -2.53}, "C11_C22_C33_GPa": {"r²SCAN+rVV10": [360, 391, 404], "r²SCAN": [342, 388, 402], "PBEsol": [347, 378, 389], "LDA": [381, 403, 411]}, "C23_C13_C12_GPa": {"r²SCAN+rVV10": [140, 112, 158], "r²SCAN": [138, 104, 147], "PBEsol": [138, 112, 157], "LDA": [148, 130, 176]}, "C44_C55_C66_GPa": {"r²SCAN+rVV10": [72, 68, 109], "r²SCAN": [71, 62, 104], "PBEsol": [66, 63, 104], "LDA": [70, 69, 113]}, "gap_eV": {"r²SCAN+rVV10": 4.08, "r²SCAN": 4.09, "PBEsol": 3.62, "LDA": 3.65, "HSE06": 5.2}, "lattice_constants_A": {"r²SCAN+rVV10": [5.208, 5.0, 5.109], "r²SCAN": [5.228, 5.011, 5.121], "PBEsol": [5.195, 4.991, 5.1], "LDA": [5.145, 4.957, 5.062]}, "what_explains_them_in_r²SCAN+rVV10": {"angles_deg": [90.4, 90.3, 90.0], "volume_per_cation_site_A3": 33.27, "density_g_per_cm3": 6.059, "by_element": {"Ga": {"coordination": 5.1, "bond_A": 1.962, "bader_charge_e": 2.01, "mean_born_charge_e": 3.52, "shift_against_O_pm_per_MV_per_cm": 1.11, "shift_against_O_pm_per_percent_of_strain": -1.32}, "Zr": {"coordination": 6.6, "bond_A": 2.133, "bader_charge_e": 2.69, "mean_born_charge_e": 5.34, "shift_against_O_pm_per_MV_per_cm": 1.29, "shift_against_O_pm_per_percent_of_strain": -0.75}, "O": {"coordination": 3.3, "bond_A": 2.122, "bader_charge_e": -1.34, "mean_born_charge_e": -2.66}}, "mean_stress_in_the_plane_GPa": -4.3, "anions'_mean_polar_shift_A": 0.247, "vacancies'_and_guest_anions'_sites": [{"what": "anion vacancy", "bonded_sites": ["Ga", "Zr", "Zr"], "nearest_dopant_A": 2.1}], "effective_polar_frequency_per_cm": 287, "ions'_part_of_the_permittivity_33": {"linear": 29.9, "between fields of ±1 MV/cm": 30.1}, "with_the_ions_clamped": {"e33_C_per_m2": 0.61, "C33_GPa": 442}, "ions'_part_of_e33_C_per_m2": {"linear": -1.51, "between strains of ±0.5%": -1.51}}}, "tetragonal (P4₂/nmc)": {"orientation": "It has its fourfold axis in the film's plane.", "mean_static_permittivity": {"r²SCAN+rVV10": 38.2, "r²SCAN": 42.0, "PBEsol": 41.1, "LDA": 35.3}, "static_permittivity_normal_to_the_film": {"r²SCAN+rVV10": 49.4, "r²SCAN": 56.0, "PBEsol": 53.1, "LDA": 42.8}, "static_permittivity's_principal_values": {"r²SCAN+rVV10": [18.8, 46.2, 49.4], "r²SCAN": [18.8, 51.1, 56.2], "PBEsol": [20.2, 50.0, 53.2], "LDA": [20.6, 42.2, 43.2]}, "mean_optical_permittivity": {"r²SCAN+rVV10": 5.02, "r²SCAN": 4.99, "PBEsol": 5.48, "LDA": 5.48}, "gap_eV": {"r²SCAN+rVV10": 4.38, "r²SCAN": 4.38, "PBEsol": 3.94, "LDA": 3.97, "HSE06": 5.51}, "lattice_constants_A": {"r²SCAN+rVV10": [5.208, 5.0, 5.089], "r²SCAN": [5.228, 5.011, 5.102], "PBEsol": [5.195, 4.991, 5.077], "LDA": [5.145, 4.957, 5.035]}, "share_of_Hf_and_Zr_with_eight_bonds_of_those_that_vacancies_allow": {"r²SCAN+rVV10": 0.99, "r²SCAN": 0.99, "PBEsol": 1.0, "LDA": 1.0}, "what_explains_them_in_r²SCAN+rVV10": {"angles_deg": [89.7, 89.3, 90.0], "volume_per_cation_site_A3": 33.13, "density_g_per_cm3": 6.083, "by_element": {"Ga": {"coordination": 4.0, "bond_A": 1.887, "bader_charge_e": 1.99, "mean_born_charge_e": 3.33, "shift_against_O_pm_per_MV_per_cm": 1.16}, "Zr": {"coordination": 6.5, "bond_A": 2.142, "bader_charge_e": 2.69, "mean_born_charge_e": 5.39, "shift_against_O_pm_per_MV_per_cm": 1.78}, "O": {"coordination": 3.2, "bond_A": 2.124, "bader_charge_e": -1.34, "mean_born_charge_e": -2.67}}, "mean_stress_in_the_plane_GPa": -2.7, "anions'_mean_tetragonal_shift_along_a_b_c_A": [0.27, 0.0, 0.06], "vacancies'_and_guest_anions'_sites": [{"what": "anion vacancy", "bonded_sites": ["Ga", "Zr", "Zr", "Zr"], "nearest_dopant_A": 2.4}], "effective_polar_frequency_per_cm": 236, "ions'_part_of_the_permittivity_33": {"linear": 44.2, "between fields of ±1 MV/cm": 44.2}}}, "monoclinic (P2₁/c)": {"orientation": "It has its long axis (when stress-free) along the film's normal and its twofold axis in the film's plane.", "mean_static_permittivity": {"r²SCAN+rVV10": 19.5, "r²SCAN": 19.6, "PBEsol": 20.2, "LDA": 19.1}, "static_permittivity_normal_to_the_film": {"r²SCAN+rVV10": 16.8, "r²SCAN": 16.9, "PBEsol": 17.3, "LDA": 16.4}, "static_permittivity's_principal_values": {"r²SCAN+rVV10": [16.3, 20.7, 21.4], "r²SCAN": [16.4, 20.8, 21.7], "PBEsol": [16.9, 21.5, 22.2], "LDA": [16.0, 20.2, 21.1]}, "mean_optical_permittivity": {"r²SCAN+rVV10": 4.85, "r²SCAN": 4.81, "PBEsol": 5.26, "LDA": 5.25}, "gap_eV": {"r²SCAN+rVV10": 4.13, "r²SCAN": 4.15, "PBEsol": 3.57, "LDA": 3.56, "HSE06": 5.23}, "lattice_constants_A": {"r²SCAN+rVV10": [5.208, 5.0, 5.322], "r²SCAN": [5.228, 5.011, 5.352], "PBEsol": [5.195, 4.991, 5.326], "LDA": [5.145, 4.957, 5.278]}, "what_explains_them_in_r²SCAN+rVV10": {"angles_deg": [98.1, 90.3, 90.0], "volume_per_cation_site_A3": 34.31, "density_g_per_cm3": 5.875, "by_element": {"Ga": {"coordination": 5.2, "bond_A": 1.988, "bader_charge_e": 2.0, "mean_born_charge_e": 3.53, "shift_against_O_pm_per_MV_per_cm": 1.06}, "Zr": {"coordination": 6.6, "bond_A": 2.127, "bader_charge_e": 2.68, "mean_born_charge_e": 5.27, "shift_against_O_pm_per_MV_per_cm": 0.46}, "O": {"coordination": 3.3, "bond_A": 2.12, "bader_charge_e": -1.34, "mean_born_charge_e": -2.62}}, "mean_stress_in_the_plane_GPa": -4.1, "vacancies'_and_guest_anions'_sites": [{"what": "anion vacancy", "bonded_sites": ["Ga", "Zr", "Zr"], "nearest_dopant_A": 2.0}], "effective_polar_frequency_per_cm": 350, "ions'_part_of_the_permittivity_33": {"linear": 12.2, "between fields of ±1 MV/cm": 12.2}}}}, "changes": {"from": "ZrO2 with Ga on 6.25% of the cation sites and compensating vacancies on 1.56% of the O sites, as a (001) film at 0% biaxial strain", "the polar phase's static permittivity normal to the film": {"r²SCAN+rVV10": -0.6, "r²SCAN": -0.4, "PBEsol": 0.3, "LDA": -0.7, "methods_agree_on_the_sign": "too close to tell"}, "the polar phase's e33, in C/m²": {"r²SCAN+rVV10": 0.38, "r²SCAN": 0.38, "PBEsol": 0.44, "LDA": 0.32, "methods_agree_on_the_sign": "yes"}, "the polar phase's d33 with its plane clamped, in pm/V": {"r²SCAN+rVV10": 1.08, "r²SCAN": 1.06, "PBEsol": 1.29, "LDA": 0.97, "methods_agree_on_the_sign": "yes"}, "the tetragonal phase's static permittivity normal to the film, with its fourfold axis in the film's plane": {"r²SCAN+rVV10": -6.0, "r²SCAN": -8.3, "PBEsol": -7.1, "LDA": -5.0, "methods_agree_on_the_sign": "yes"}, "the monoclinic phase's static permittivity normal to the film, with its long axis (when stress-free) along the film's normal and its twofold axis in the film's plane": {"r²SCAN+rVV10": 0.1, "r²SCAN": -0.1, "PBEsol": -0.1, "LDA": -0.1, "methods_agree_on_the_sign": "too close to tell"}}, "r²SCAN+rVV10_structure_of_the_polar_phase": {"cell_A": [[10.417, 0.0, 0.0], [0.0, 10.0, 0.0], [-0.053, -0.066, 10.219]], "fractional_positions": {"Ga": "0.0002 0.9943 0.9936; 0.7766 0.5064 0.7338", "Zr": "0.9855 0.9930 0.4978; 0.0134 0.7610 0.7517; 0.0141 0.7639 0.2414; 0.9789 0.4914 0.9953; 0.9878 0.4941 0.4979; 0.0033 0.2546 0.7512; 0.0165 0.2551 0.2502; 0.7656 0.9901 0.7542; 0.7558 0.9896 0.2554; 0.7387 0.7521 0.9895; 0.7349 0.7586 0.5005; 0.7669 0.4900 0.2528; 0.7301 0.2696 0.9839; 0.7377 0.2659 0.5112; 0.4906 0.9886 0.0034; 0.4850 0.9921 0.5037; 0.5152 0.7515 0.7501; 0.5165 0.7528 0.2491; 0.4787 0.4891 0.0043; 0.4862 0.4911 0.5054; 0.5088 0.2579 0.7506; 0.5215 0.2579 0.2563; 0.2651 0.9898 0.7548; 0.2676 0.9911 0.2509; 0.2364 0.7573 0.0013; 0.2337 0.7591 0.5001; 0.2593 0.4919 0.7508; 0.2648 0.4884 0.2534; 0.2294 0.2529 0.0006; 0.2351 0.2588 0.5039", "O": "0.8652 0.8531 0.8665; 0.8843 0.8600 0.6196; 0.8627 0.8542 0.3678; 0.8909 0.9008 0.1132; 0.9314 0.5951 0.8203; 0.8177 0.5928 0.5679; 0.9355 0.5917 0.3176; 0.8189 0.5946 0.0798; 0.8488 0.3737 0.8616; 0.8883 0.3623 0.6210; 0.8679 0.3553 0.3728; 0.8801 0.3417 0.1154; 0.9114 0.1090 0.8700; 0.8279 0.1031 0.5940; 0.9258 0.0927 0.3226; 0.6161 0.8882 0.8742; 0.6346 0.8975 0.6248; 0.6156 0.8941 0.3738; 0.6429 0.8806 0.1242; 0.6819 0.6468 0.8169; 0.5648 0.6645 0.5671; 0.6826 0.6562 0.3230; 0.5664 0.6557 0.0684; 0.5967 0.3772 0.8879; 0.6389 0.4024 0.6392; 0.6189 0.3944 0.3815; 0.6324 0.3922 0.1284; 0.6721 0.1521 0.8245; 0.5694 0.1637 0.5737; 0.6848 0.1574 0.3371; 0.6122 0.1336 0.0917; 0.3673 0.8544 0.8767; 0.3835 0.8558 0.6266; 0.3665 0.8553 0.3755; 0.3917 0.8563 0.1247; 0.4292 0.5880 0.8227; 0.3162 0.5906 0.5711; 0.4333 0.5867 0.3217; 0.3122 0.5880 0.0756; 0.3524 0.3561 0.8752; 0.3826 0.3583 0.6265; 0.3693 0.3527 0.3779; 0.3847 0.3489 0.1270; 0.4287 0.0929 0.8324; 0.3215 0.0938 0.5792; 0.4358 0.0906 0.3244; 0.3291 0.0937 0.0757; 0.1128 0.8997 0.8812; 0.1340 0.8968 0.6259; 0.1140 0.8944 0.3746; 0.1464 0.8848 0.1296; 0.1815 0.6627 0.8213; 0.0676 0.6613 0.5724; 0.1803 0.6591 0.3197; 0.0611 0.6620 0.0650; 0.1047 0.3891 0.8734; 0.1323 0.3932 0.6251; 0.1189 0.3929 0.3748; 0.1308 0.3907 0.1235; 0.1727 0.1553 0.8224; 0.0682 0.1575 0.5758; 0.1816 0.1559 0.3281; 0.0695 0.1435 0.0809"}}, "run_times": ["one phase's search with PET-MAD, and its r²SCAN+rVV10 relaxations in our DFT code, 3 runs (95 atoms): 657 to 851 s each on 4 vCPUs (AMD EPYC).", "one phase's search with PET-MAD, and its r²SCAN+rVV10 relaxations in our DFT code, 3 runs (95 atoms): 830 to 1,547 s each on 8 vCPUs (AMD EPYC).", "one phase's r²SCAN+rVV10 relaxations in our DFT code as a clamped film, with starts and steps from PET-MAD, 3 runs (95 atoms): 331 to 718 s each on 8 vCPUs (AMD EPYC, Intel Xeon).", "r²SCAN+rVV10 relaxations and responses to fields and strains, for 3 phases, in our DFT code (95 atoms): 1,945 s on 16 vCPUs (AMD EPYC).", "the phases relaxed again in r²SCAN, in our DFT code, with steps from PET-MAD (95 atoms): 178 s on 8 vCPUs (AMD EPYC).", "r²SCAN relaxations and responses to fields and strains, for 3 phases, in our DFT code (95 atoms): 3,271 s on 16 vCPUs (Intel Xeon).", "the phases relaxed again in PBEsol, in our DFT code, with steps from PET-MAD (95 atoms): 128 s on 8 vCPUs (AMD EPYC).", "PBEsol relaxations and responses to fields and strains, for 3 phases, in our DFT code (95 atoms): 881 s on 16 vCPUs (AMD EPYC).", "the phases relaxed again in LDA, in our DFT code, with steps from PET-MAD (95 atoms): 162 s on 8 vCPUs (AMD EPYC).", "LDA relaxations and responses to fields and strains, for 3 phases, in our DFT code (95 atoms): 769 s on 16 vCPUs (AMD EPYC).", "HSE06 single points in our DFT code, with a search for lower electronic states (95 atoms): 621 s on 16 vCPUs (AMD EPYC)."]}